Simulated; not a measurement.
{"material": "Nb₃In on 4H-SiC(000-1)", "family": "contacts to silicon carbide", "design": {"semiconductor": "4H-SiC", "face": "(000-1)", "contact": "Nb3In"}, "name": "Nb₃In on 4H-SiC(000-1)", "semiconductor": "4H-SiC", "semiconductor_face": "(000-1)", "contact": "Nb3In", "contact_structure": "relaxed from COD 1538629", "contact_space_group": "Pm-3n", "spin": "none, so any magnetic order is left out", "terminating_element": null, "segregated_element": null, "method": "Periodic cells of alternating semiconductor and contact, each with two interfaces and its own orientation of the contact, which takes the strain. The learned potential PET-MAD chose each cell's endings and arrangement. Our DFT code then relaxed all but the semiconductor's middle in r²SCAN (PAW, 480 eV). A barrier joins r²SCAN's Fermi level to the bulk's HSE06 band edges through the electrostatic potential in that middle, with spin–orbit coupling in the valence edge. It is the named face's, and the interface energy is the mean of that face's and the opposite one's. The interface energy is against the bulk semiconductor and the strained contact, whose strain energy is the learned potential's, at the chemical potentials given, which are in the middle of any range that is left free, and against the pure element for any added atoms. That with no reservoir has each cell at the potentials that favour it least, of those that the two crystals allow. A relaxation has settled once its forces are under 0.12 eV/Å and the next step promises under 0.03 eV, or once they are under 0.35 eV/Å and two steps have gained under 0.03 eV.", "check_against_measurements": {"summary": "This method failed its comparison with measurements on such contacts. Against 8 published barriers of cleanly laid or reacted contacts on bare 6H-SiC, it was 0.39 eV off (root mean square), and 0.18 eV too high on average. Seven more, on oxygen-covered 3C-SiC, were 0.71 eV too low. Over all 15, the difference between two contacts was 0.51 eV off, which is worse than the 0.41 eV of predicting none, and had the right sign in only 12 of 23 pairs that differ by 0.2 eV or more. Most compounds, and interface energies, are unchecked. The calculated gaps are 0.11 to 0.14 eV under the measured ones in Hara's thesis (Kyoto University). So these values are this method's, and aren't known to be a real contact's.", "properties": {}}, "notes": ["with one cell, the barrier is that of the arrangement found, and another search could give a different one", "on this polar face the barrier is rough, as the potential's slope in the semiconductor's middle is followed in a straight line to the face", "every interface is clean and at 0 K; the search lets the outer 3 to 4 Å of each crystal mix, which for a reactive metal can take up most or all of the contact, as that may be only 11 Å thick", "the search is short and can miss the lowest arrangement, and the barriers have no image lowering or band bending", "the k-mesh is shifted to leave out the zone's centre, so states at a band's very edge aren't sampled; a negative barrier means that the Fermi level lies in the band, and its size is rough", "VASP supplied the band edges' small steps from the k-mesh to the true extrema, and the spin–orbit shift", "the search could add or remove outer atoms, so the element that meets the contact needn't be the one that usually ends this face"], "electron_barrier_eV": 1.73, "hole_barrier_eV": 1.41, "hse06_band_gap_eV": 3.14, "interface_energy_J_per_m2": 1.18, "interface_energy_with_no_reservoir_J_per_m2": 1.5, "values_are": "means over the cells", "cells_without_a_result": 0, "barrier_standard_error_eV": 0.27, "barrier_standard_error_is": "from the 0.27 eV by which such a contact's cells usually scatter", "chemical_potentials_against_the_elements_eV": {"Si": -0.36, "C": -0.36, "Nb": -0.03, "In": -0.1}, "cells": [{"contact_face": "(210)", "contact_strains_percent": [3.7, 0.4], "area_angstrom2": 65.5, "formula": "C65In11Nb37Si72", "electron_barrier_eV": 1.73, "hole_barrier_eV": 1.41, "interface_energy_J_per_m2": 1.18, "rough_electron_barrier_at_the_opposite_face_eV": 1.03, "k_mesh": [6, 2, 1], "largest_force_eV_per_angstrom": 0.151, "relaxation_settled": true, "thickest_mixed_layer_angstrom": 1.3, "contact_atoms": 48, "contact_atoms_over_3.6_angstrom_from_the_semiconductors": 29, "structure_from_the_learned_potential": {"lattice_angstrom": [[4.614, 2.664, 0.0], [-6.152, 10.655, 0.0], [-2.431, 1.091, 36.195]], "species": ["Nb", "Nb", "Nb", "Nb", "Nb", "In", "Nb", "In", "Nb", "In", "Nb", "Nb", "Nb", "Nb", "C", "Nb", "Si", "Si", "Si", "Si", "Si", "Si", "Si", "Si", "C", "C", "C", "C", "C", "C", "C", "C", "Si", "Si", "Si", "Si", "Si", "Si", "Si", "Si", "C", "C", "C", "C", "C", "C", "C", "C", "Si", "Si", "Si", "Si", "Si", "Si", "Si", "Si", "C", "C", "C", "C", "C", "C", "C", "C", "Si", "Si", "Si", "Si", "Si", "Si", "Si", "Si", "C", "C", "C", "C", "C", "C", "C", "C", "Si", "Si", "Si", "Si", "Si", "Si", "Si", "Si", "C", "C", "C", "C", "C", "C", "C", "C", "Si", "Si", "Si", "Si", "Si", "Si", "Si", "Si", "C", "C", "C", "C", "C", "C", "C", "C", "Si", "Si", "Si", "Si", "Si", "Si", "Si", "Si", "C", "C", "C", "C", "C", "C", "C", "C", "Si", "Si", "Si", "Si", "Si", "Si", "Si", "Si", "C", "C", "C", "C", "C", "C", "C", "C", "Si", "Si", "Si", "Si", "Si", "Si", "Si", "Nb", "Si", "Nb", "Nb", "Nb", "Nb", "Nb", "In", "Nb", "In", "Nb", "In", "Nb", "Nb", "Nb", "Nb", "Nb", "In", "Nb", "Nb", "In", "Nb", "Nb", "Nb", "Nb", "In", "Nb", "Nb", "In", "Nb", "Nb", "Nb", "Nb", "In"], "cartesian_positions_angstrom": [[1.48, 7.554, -15.426], [1.131, 2.563, -14.98], [-4.643, 9.419, -14.954], [-2.364, 10.915, -14.922], [-2.097, 7.676, -14.89], [-0.264, 5.224, -14.851], [2.714, 5.284, -14.48], [-0.005, 9.24, -13.497], [3.477, 3.125, -13.088], [-4.427, 11.426, -12.852], [1.307, 6.488, -12.469], [0.203, 3.541, -12.462], [-1.694, 6.258, -12.378], [-3.006, 8.892, -12.351], [2.941, 5.095, -12.293], [-1.437, 11.511, -12.226], [3.033, 5.263, -10.424], [1.595, 2.641, -10.41], [-0.034, 5.333, -10.403], [-1.499, 8.016, -10.39], [-0.008, 0.04, -10.374], [1.498, 8.026, -10.359], [-4.572, 7.961, -10.345], [-3.085, 10.66, -10.324], [-0.021, 3.524, -9.853], [1.528, 6.212, -9.814], [-1.552, 6.226, -9.785], [-1.52, 11.558, -9.76], [-3.054, 8.88, -9.75], [3.072, 3.553, -9.714], [1.537, 0.899, -9.72], [-0.002, 8.884, -9.707], [-0.001, 3.542, -7.914], [1.529, 6.218, -7.897], [-1.543, 6.222, -7.883], [-1.53, 11.552, -7.865], [-3.066, 8.883, -7.858], [3.076, 3.552, -7.843], [1.539, 0.896, -7.845], [-0.002, 8.886, -7.839], [-1.54, 4.436, -7.291], [1.523, 4.442, -7.276], [-0.002, 7.1, -7.262], [-0.002, 1.787, -7.25], [-4.608, 9.77, -7.248], [-3.07, 7.107, -7.248], [-1.538, 9.777, -7.242], [-3.069, 12.432, -7.24], [-3.073, 12.433, -5.344], [-0.0, 1.784, -5.349], [-1.537, 9.772, -5.343], [-4.612, 9.768, -5.346], [0.001, 7.1, -5.355], [-3.072, 7.105, -5.347], [1.531, 4.442, -5.361], [-1.537, 4.438, -5.368], [-1.536, 11.546, -4.719], [1.537, 0.891, -4.724], [0.002, 8.878, -4.727], [-3.074, 8.88, -4.721], [1.54, 6.216, -4.733], [-1.536, 6.212, -4.73], [3.073, 3.557, -4.729], [-0.002, 3.557, -4.728], [-1.538, 11.543, -2.832], [1.538, 0.888, -2.832], [0.0, 8.879, -2.832], [-3.076, 8.879, -2.832], [1.538, 6.215, -2.832], [-1.538, 6.215, -2.832], [3.076, 3.552, -2.832], [0.0, 3.552, -2.832], [0.0, 10.655, -2.209], [-3.076, 10.655, -2.209], [-3.076, 5.327, -2.209], [-1.538, 7.991, -2.209], [-1.538, 2.664, -2.209], [0.0, 5.327, -2.209], [0.0, 0.0, -2.209], [1.538, 2.664, -2.209], [0.0, 10.655, -0.315], [-3.076, 10.655, -0.315], [-3.076, 5.327, -0.315], [-1.538, 7.991, -0.315], [-1.538, 2.664, -0.315], [0.0, 5.327, -0.315], [0.0, 0.0, -0.315], [1.538, 2.664, -0.315], [-1.538, 11.543, 0.315], [1.538, 0.888, 0.315], [0.0, 8.879, 0.315], [-3.076, 8.879, 0.315], [1.538, 6.215, 0.315], [-1.538, 6.215, 0.315], [3.076, 3.552, 0.315], [0.0, 3.552, 0.315], [-1.538, 11.543, 2.203], [1.538, 0.888, 2.203], [0.0, 8.879, 2.203], [-3.076, 8.879, 2.203], [1.538, 6.215, 2.203], [-1.538, 6.215, 2.203], [3.076, 3.552, 2.203], [0.0, 3.552, 2.203], [-3.076, 12.431, 2.826], [0.0, 1.776, 2.826], [-1.538, 9.767, 2.826], [-4.614, 9.767, 2.826], [0.0, 7.103, 2.826], [-3.076, 7.103, 2.826], [1.538, 4.44, 2.826], [-1.538, 4.44, 2.826], [-3.074, 12.426, 4.72], [-0.007, 1.774, 4.702], [-1.538, 9.762, 4.736], [-4.614, 9.75, 4.729], [0.006, 7.11, 4.728], [-3.071, 7.109, 4.726], [1.536, 4.45, 4.72], [-1.543, 4.443, 4.715], [-1.539, 11.525, 5.383], [1.531, 0.876, 5.308], [0.012, 8.887, 5.371], [-3.069, 8.871, 5.397], [1.538, 6.23, 5.384], [-1.535, 6.219, 5.347], [3.07, 3.554, 5.335], [-0.008, 3.556, 5.318], [1.475, 0.862, 7.171], [-0.008, 3.547, 7.19], [-1.513, 6.22, 7.224], [0.032, 8.893, 7.262], [3.063, 3.538, 7.229], [-1.568, 11.541, 7.3], [1.546, 6.23, 7.299], [-3.055, 8.875, 7.315], [1.504, 2.646, 7.756], [4.578, 2.652, 7.83], [0.0, 5.299, 7.841], [-1.528, 2.666, 7.844], [-1.47, 7.986, 7.887], [-3.142, 10.653, 7.878], [-3.042, 5.374, 7.93], [-4.604, 7.987, 7.948], [1.387, 2.428, 9.627], [-3.674, 10.989, 9.683], [-1.031, 7.647, 9.721], [-1.297, 2.554, 9.728], [-0.103, 5.388, 9.734], [-4.448, 8.002, 9.848], [-2.936, 5.633, 9.848], [4.29, 2.629, 10.018], [-2.017, 10.589, 11.261], [1.587, 4.262, 11.435], [-1.761, 4.3, 11.723], [0.02, 9.004, 11.838], [-4.609, 9.636, 11.819], [-2.371, 7.784, 11.872], [-0.087, 1.78, 12.229], [2.834, 1.994, 12.536], [0.14, 6.293, 13.012], [-2.267, 10.536, 13.814], [-3.977, 8.069, 14.292], [-2.455, 5.486, 14.194], [2.545, 4.87, 14.32], [0.274, 3.624, 14.322], [-5.444, 10.69, 14.38], [-1.055, 8.328, 14.819], [2.624, 2.064, 15.462], [0.182, 6.348, 16.031], [-0.022, 1.332, 16.63], [-1.516, 3.959, 16.629], [-3.437, 9.905, 16.61], [-1.138, 11.227, 16.606], [-3.017, 6.534, 16.62], [1.416, 4.208, 17.158], [-1.058, 8.476, 17.793], [2.581, 2.065, 18.425], [-3.706, 7.738, 18.949], [-5.258, 10.309, 18.908], [-0.958, 5.714, 18.951], [1.338, 7.077, 18.977], [-0.579, 2.292, 18.94], [-2.345, 10.57, 19.585], [1.418, 4.192, 20.134]]}, "structure_relaxed_in_r2scan": {"lattice_angstrom": [[4.614, 2.664, 0.0], [-6.152, 10.655, 0.0], [-2.477, 1.318, 36.13]], "species": ["Nb", "Nb", "Nb", "Nb", "Nb", "In", "Nb", "In", "Nb", "In", "Nb", "Nb", "Nb", "Nb", "C", "Nb", "Si", "Si", "Si", "Si", "Si", "Si", "Si", "Si", "C", "C", "C", "C", "C", "C", "C", "C", "Si", "Si", "Si", "Si", "Si", "Si", "Si", "Si", "C", "C", "C", "C", "C", "C", "C", "C", "Si", "Si", "Si", "Si", "Si", "Si", "Si", "Si", "C", "C", "C", "C", "C", "C", "C", "C", "Si", "Si", "Si", "Si", "Si", "Si", "Si", "Si", "C", "C", "C", "C", "C", "C", "C", "C", "Si", "Si", "Si", "Si", "Si", "Si", "Si", "Si", "C", "C", "C", "C", "C", "C", "C", "C", "Si", "Si", "Si", "Si", "Si", "Si", "Si", "Si", "C", "C", "C", "C", "C", "C", "C", "C", "Si", "Si", "Si", "Si", "Si", "Si", "Si", "Si", "C", "C", "C", "C", "C", "C", "C", "C", "Si", "Si", "Si", "Si", "Si", "Si", "Si", "Si", "C", "C", "C", "C", "C", "C", "C", "C", "Si", "Si", "Si", "Si", "Si", "Si", "Si", "Nb", "Si", "Nb", "Nb", "Nb", "Nb", "Nb", "In", "Nb", "In", "Nb", "In", "Nb", "Nb", "Nb", "Nb", "Nb", "In", "Nb", "Nb", "In", "Nb", "Nb", "Nb", "Nb", "In", "Nb", "Nb", "In", "Nb", "Nb", "Nb", "Nb", "In"], "cartesian_positions_angstrom": [[1.429, 7.511, -15.37], [1.124, 2.496, -14.969], [-4.604, 9.372, -14.912], [-2.382, 10.915, -14.881], [-2.092, 7.632, -14.827], [-0.28, 5.133, -14.836], [2.699, 5.183, -14.512], [-0.021, 9.262, -13.47], [3.538, 3.063, -13.223], [-4.415, 11.422, -12.818], [1.337, 6.54, -12.468], [0.194, 3.442, -12.473], [-1.605, 6.235, -12.401], [-3.014, 8.905, -12.384], [2.869, 5.022, -12.327], [-1.451, 11.53, -12.216], [3.025, 5.261, -10.444], [1.594, 2.636, -10.412], [-0.035, 5.342, -10.429], [-1.477, 8.015, -10.418], [-0.018, 0.049, -10.382], [1.502, 8.027, -10.368], [-4.562, 7.947, -10.366], [-3.096, 10.65, -10.339], [-0.02, 3.527, -9.858], [1.531, 6.208, -9.801], [-1.549, 6.228, -9.772], [-1.519, 11.551, -9.772], [-3.043, 8.867, -9.752], [3.066, 3.558, -9.709], [1.535, 0.894, -9.714], [0.007, 8.884, -9.696], [-0.005, 3.54, -7.92], [1.532, 6.212, -7.894], [-1.54, 6.221, -7.879], [-1.531, 11.545, -7.876], [-3.064, 8.878, -7.86], [3.075, 3.553, -7.848], [1.538, 0.893, -7.847], [0.0, 8.882, -7.839], [-1.54, 4.435, -7.283], [1.521, 4.437, -7.268], [0.001, 7.098, -7.253], [-0.002, 1.785, -7.243], [-4.608, 9.764, -7.247], [-3.068, 7.106, -7.24], [-1.538, 9.774, -7.237], [-3.068, 12.431, -7.239], [-3.073, 12.43, -5.348], [-0.001, 1.782, -5.35], [-1.538, 9.77, -5.345], [-4.612, 9.764, -5.349], [0.001, 7.098, -5.354], [-3.071, 7.104, -5.347], [1.528, 4.439, -5.361], [-1.538, 4.435, -5.367], [-1.537, 11.544, -4.718], [1.537, 0.888, -4.724], [0.002, 8.877, -4.725], [-3.074, 8.88, -4.719], [1.539, 6.214, -4.73], [-1.537, 6.21, -4.727], [3.072, 3.555, -4.728], [-0.003, 3.555, -4.724], [-1.538, 11.543, -2.832], [1.538, 0.888, -2.832], [0.0, 8.879, -2.832], [-3.076, 8.879, -2.832], [1.538, 6.215, -2.832], [-1.538, 6.215, -2.832], [3.076, 3.552, -2.832], [0.0, 3.552, -2.832], [0.0, 10.655, -2.209], [-3.076, 10.655, -2.209], [-3.076, 5.327, -2.209], [-1.538, 7.991, -2.209], [-1.538, 2.664, -2.209], [0.0, 5.327, -2.209], [0.0, 0.0, -2.209], [1.538, 2.664, -2.209], [0.0, 10.655, -0.315], [-3.076, 10.655, -0.315], [-3.076, 5.327, -0.315], [-1.538, 7.991, -0.315], [-1.538, 2.664, -0.315], [0.0, 5.327, -0.315], [0.0, 0.0, -0.315], [1.538, 2.664, -0.315], [-1.538, 11.543, 0.315], [1.538, 0.888, 0.315], [0.0, 8.879, 0.315], [-3.076, 8.879, 0.315], [1.538, 6.215, 0.315], [-1.538, 6.215, 0.315], [3.076, 3.552, 0.315], [0.0, 3.552, 0.315], [-1.538, 11.543, 2.203], [1.538, 0.888, 2.203], [0.0, 8.879, 2.203], [-3.076, 8.879, 2.203], [1.538, 6.215, 2.203], [-1.538, 6.215, 2.203], [3.076, 3.552, 2.203], [0.0, 3.552, 2.203], [-3.076, 12.431, 2.826], [0.0, 1.776, 2.826], [-1.538, 9.767, 2.826], [-4.614, 9.767, 2.826], [0.0, 7.103, 2.826], [-3.076, 7.103, 2.826], [1.538, 4.44, 2.826], [-1.538, 4.44, 2.826], [-3.07, 12.43, 4.723], [-0.005, 1.779, 4.704], [-1.539, 9.766, 4.738], [-4.612, 9.755, 4.731], [0.002, 7.11, 4.734], [-3.074, 7.107, 4.734], [1.539, 4.446, 4.714], [-1.543, 4.445, 4.717], [-1.536, 11.532, 5.374], [1.532, 0.886, 5.307], [0.004, 8.89, 5.373], [-3.07, 8.873, 5.393], [1.539, 6.221, 5.362], [-1.538, 6.218, 5.36], [3.074, 3.56, 5.327], [-0.005, 3.562, 5.313], [1.487, 0.881, 7.174], [0.005, 3.563, 7.188], [-1.521, 6.209, 7.255], [0.017, 8.889, 7.271], [3.082, 3.545, 7.221], [-1.559, 11.555, 7.293], [1.553, 6.219, 7.262], [-3.062, 8.885, 7.314], [1.521, 2.67, 7.755], [4.593, 2.662, 7.832], [0.016, 5.31, 7.853], [-1.508, 2.674, 7.837], [-1.494, 7.985, 7.907], [-3.132, 10.669, 7.86], [-3.065, 5.34, 7.9], [-4.607, 7.997, 7.95], [1.471, 2.479, 9.634], [-3.612, 11.022, 9.662], [-1.04, 7.678, 9.744], [-1.262, 2.589, 9.711], [-0.081, 5.443, 9.759], [-4.476, 8.075, 9.849], [-3.228, 5.201, 9.808], [4.304, 2.663, 10.041], [-1.998, 10.708, 11.306], [1.703, 4.327, 11.491], [-1.673, 4.358, 11.666], [0.054, 9.128, 11.823], [-4.58, 9.758, 11.807], [-2.293, 7.895, 11.927], [0.02, 1.88, 12.219], [2.9, 2.128, 12.572], [0.159, 6.41, 12.956], [-2.331, 10.64, 13.858], [-4.033, 8.162, 14.294], [-2.457, 5.595, 14.137], [2.53, 4.933, 14.222], [0.198, 3.788, 14.298], [-5.473, 10.778, 14.412], [-1.117, 8.42, 14.75], [2.587, 2.196, 15.473], [0.043, 6.468, 16.003], [-0.063, 1.475, 16.606], [-1.646, 4.03, 16.584], [-3.517, 10.054, 16.542], [-1.166, 11.348, 16.626], [-3.103, 6.602, 16.603], [1.266, 4.305, 17.074], [-1.19, 8.595, 17.745], [2.602, 2.21, 18.415], [-3.835, 7.854, 18.916], [-5.261, 10.486, 18.888], [-1.054, 5.835, 18.855], [1.214, 7.277, 18.943], [-0.611, 2.44, 18.874], [-2.34, 10.721, 19.539], [1.376, 4.36, 20.001]]}}], "notes_on_the_results": {"notes": ["the search could add or remove atoms at the chemical potentials given, as if from a reservoir, and the interface energy includes what that gained; had the two crystals been their only source, with pure elements left over, the same cells would give 1.50 J/m², or less if those elements reacted in turn"]}, "run_times": ["structure search with the learned potential PET-MAD (185 atoms): 1,086 s on 16 vCPUs (AMD EPYC).", "r²SCAN relaxation in our DFT code (185 atoms): 526 s on 16 vCPUs (AMD EPYC).", "r²SCAN single point in our DFT code (185 atoms): 479 s on 16 vCPUs (AMD EPYC)."]}